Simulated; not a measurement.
{"formula": "C9H10Br2O", "space_group": "P-1", "property": "band gap", "method": {"name": "HSE06, without phonons or spin–orbit coupling, but for the values that name the coupling", "program": "dft", "known_error": "In our tests on crystals of molecules or rare-gas atoms, HSE06's gap was 2 to 4.6 eV narrower than our G₀W₀'s and 3.8 narrower than one measured band gap, though 0.3 above one edge of absorption."}, "notes": ["HSE06's band edges were sought on its k-mesh, at points where the ground state's bands lie at or near their edges, and where its own levels pointed to a narrower gap. So a place that symmetry doesn't fix is usually taken from those bands, and is only rough.", "Coordinates of k are in the reciprocal axes of the conventional cell."], "values": {"band_gap_eV": 4.02, "gap_type": "indirect", "valence_top_at": "Γ", "conduction_bottom_at": "zone-boundary point k = (0, 0, 0.5)", "least_direct_gap_eV": 4.1, "least_direct_gap_at": "near k = (0.01, 0.03, −0.32)", "band_gap_with_spin_orbit_eV": 4.02}, "structure": {"cell": {"a": 7.303, "b": 8.693, "c": 8.778, "alpha": 67.32, "beta": 76.47, "gamma": 67.85}, "sites": [["C", "2i", 0.0115, 0.3456, 0.3529], ["C", "2i", 0.0958, 0.2121, 0.1284], ["C", "2i", 0.1096, 0.1957, 0.2898], ["C", "2i", 0.1896, 0.0733, 0.0669], ["C", "2i", 0.2251, 0.0346, 0.394], ["C", "2i", 0.2536, 0.0122, 0.566], ["C", "2i", 0.3004, 0.9127, 0.171], ["C", "2i", 0.3168, 0.8949, 0.3331], ["C", "2i", 0.3957, 0.7832, 0.9585], ["H", "2i", 0.0113, 0.6913, 0.513], ["H", "2i", 0.0086, 0.3364, 0.0482], ["H", "2i", 0.1125, 0.0321, 0.6451], ["H", "2i", 0.176, 0.092, 0.9403], ["H", "2i", 0.2447, 0.8118, 0.9331], ["H", "2i", 0.3203, 0.1065, 0.5644], ["H", "2i", 0.3508, 0.8798, 0.6239], ["H", "2i", 0.4052, 0.769, 0.4108], ["H", "2i", 0.4579, 0.8853, 0.872], ["H", "2i", 0.4891, 0.6564, 0.9462], ["O", "2i", 0.3982, 0.7679, 0.1258], ["Br", "2i", 0.1835, 0.4985, 0.2892], ["Br", "2i", 0.2488, 0.5066, 0.7224]], "relaxed_in": "r²SCAN+rVV10", "starting_structure": "a measured one from the Crystallography Open Database"}, "ground_state": {"method": "r²SCAN+rVV10", "program": "dft", "energy_above_hull_meV_per_atom": 173, "band_gap_eV": 3.2, "magnetic_order": "none"}, "notes_on_the_results": {"notes": ["Spin–orbit coupling doesn't change the gap in r²SCAN on this structure, and so is taken not to change HSE06's."]}, "run_times": {"this_property": ["HSE06 single point with band energies (44 atoms, 12 k-points, bands at 7 k-points): 23 s on 16 vCPUs (AMD EPYC).", "r²SCAN single point, 2 runs (44 atoms): 6 s (24 k-points) and 12 s (80 k-points) on 16 vCPUs (AMD EPYC).", "r²SCAN single point with band energies, 3 runs (44 atoms, 24 k-points): from 8 s (bands at 15 k-points) to 16 s (bands at 92 k-points) on 16 vCPUs (AMD EPYC), summing to 32 s.", "r²SCAN+SOC single point with band energies (44 atoms, 24 k-points, with a search for the band edges over many further k-points): 15 s on 16 vCPUs (AMD EPYC).", "Together these used 23 vCPU-minutes.", "Of these, the runs added for a study of the band edges with spin–orbit coupling (methods run: r²SCAN, r²SCAN+SOC) used 17 vCPU-minutes.", "A calculation may also rest on runs that weren't added for it."]}}